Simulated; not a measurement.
{"material": "amorphous Y₀.₈Al₀.₂O₁.₅ on GaN", "family": "amorphous insulators on GaN and silicon carbide", "design": {"channel": "GaN", "host": "Y", "guest": "Al", "share": 0.2, "nitrogen": 0}, "what": "one periodic stack of amorphous Y₀.₈Al₀.₂O₁.₅ and GaN(0001), with two interfaces", "formula": "Al9Ga120Y35H18N120O75", "method": "Quenched from the melt with the learned potential PET-MAD, and partly relaxed in r²SCAN with the channel's inner planes held. The barriers use this stack's line-up, HSE06 edges for the channel, and dielectric-dependent PBE0 edges for the vibrating glass. The channel is two mirrored halves, whose backs are capped with hydrogen and face each other across a gap.", "check_against_measurements": {"summary": "Barriers for holes were compared with 18 photoemission values from three groups, mostly of simple oxides on GaN. A change of insulator within one group's values was 0.63 eV off, against 1.03 eV for predicting no change, but among the metal oxides alone it was hardly better than predicting no change. Barriers for electrons failed the same check (1.6 eV off, no better than no change), and oxynitrides, the interface's own dipole and the other properties are unchecked.", "properties": {"barrier for holes": {"bar": "missed, with an error in a change of 0.63 eV, where 0.5 was allowed and predicting no change gives 1.03", "least_change_taken_as_resolved": "0.65 eV"}}, "failed": {"barrier for electrons": "an error in a change of 1.63 eV, against a bar of 0.50 and 1.60 for predicting no change"}}, "known_limit": "Against 12 measured cases on GaN and SiC, ten of this method's conduction edges were within about 0.8 eV, as often high as low. MgO's was about 3 eV too low, and that of an oxide of Al and Ti 1.5 eV too high. So a change in the barrier for electrons between insulators was no better than predicting none.", "caveats": ["By our own rule, a cell is partly crystallised if its cations' strongest Bragg peak is over half a perfect crystal's. Glassy ones have 0.15 to 0.4 of it, and some lie between.", "The hybrid's gaps of these glasses can miss those of real films by about 2 eV either way. Silica's is 9.9 eV against a measured 8.9 (Afanas'ev and Stesmans, 2000), and MgO's barriers on GaN are 2.3 eV for holes and 0.1 for electrons, against a measured 1.2 and 2.8 (Supardan and colleagues, 2019)."], "quench_ps": 13.8, "partly_crystallised": false, "strongest_bragg_peak_of_the_cations": 0.225, "barriers_ev": {"electrons": 2.107, "holes": 0.831}, "r2scan_gap_at_one_k_point_ev": 1.91, "largest_force_left_ev_angstrom": 0.066, "structure_from_learned_potential": {"lattice_angstrom": [[9.567, 5.524, 0.0], [-9.567, 5.524, 0.0], [0.0, 0.0, 46.208]], "sites_fractional": [["Ga", 0.0074, 0.5093, 0.6056], ["Ga", 0.167, 0.838, 0.6098], ["Ga", 0.0059, 0.0014, 0.6049], ["Ga", 0.1686, 0.3354, 0.5994], ["Ga", 0.3335, 0.6698, 0.6064], ["Ga", 0.3385, 0.1704, 0.6089], ["Ga", 0.5032, 0.5025, 0.6079], ["Ga", 0.6747, 0.8399, 0.6056], ["Ga", 0.4998, 0.0087, 0.605], ["Ga", 0.6799, 0.3371, 0.6101], ["Ga", 0.8353, 0.6682, 0.6091], ["Ga", 0.8375, 0.1693, 0.6045], ["N", 0.1714, 0.6754, 0.5929], ["N", 0.3293, 0.0031, 0.5931], ["N", 0.1736, 0.171, 0.5925], ["N", 0.3365, 0.503, 0.593], ["N", 0.5039, 0.8382, 0.5938], ["N", 0.5093, 0.3359, 0.5954], ["N", 0.6682, 0.6689, 0.594], ["N", 0.8399, 0.0049, 0.5916], ["N", 0.6722, 0.1716, 0.5926], ["N", 0.8367, 0.5031, 0.5935], ["N", 0.9997, 0.8321, 0.5932], ["N", 0.0037, 0.3386, 0.5919], ["Ga", 0.1673, 0.6688, 0.551], ["Ga", 0.3314, 0.9997, 0.5511], ["Ga", 0.168, 0.1656, 0.5499], ["Ga", 0.3358, 0.5022, 0.5501], ["Ga", 0.5008, 0.8343, 0.5511], ["Ga", 0.5018, 0.3331, 0.5522], ["Ga", 0.6677, 0.6669, 0.5514], ["Ga", 0.834, 0.0003, 0.55], ["Ga", 0.667, 0.1681, 0.5506], ["Ga", 0.8326, 0.5001, 0.5514], ["Ga", 0.9999, 0.8317, 0.5512], ["Ga", 0.9991, 0.3342, 0.5495], ["N", 0.0, 0.5, 0.5371], ["N", 0.1667, 0.8333, 0.5371], ["N", 0.0, 0.0, 0.5371], ["N", 0.1667, 0.3333, 0.5371], ["N", 0.3333, 0.6667, 0.5371], ["N", 0.3333, 0.1667, 0.5371], ["N", 0.5, 0.5, 0.5371], ["N", 0.6667, 0.8333, 0.5371], ["N", 0.5, 0.0, 0.5371], ["N", 0.6667, 0.3333, 0.5371], ["N", 0.8333, 0.6667, 0.5371], ["N", 0.8333, 0.1667, 0.5371], ["Ga", 0.0, 0.5, 0.4948], ["Ga", 0.1667, 0.8333, 0.4948], ["Ga", 0.0, 0.0, 0.4948], ["Ga", 0.1667, 0.3333, 0.4948], ["Ga", 0.3333, 0.6667, 0.4948], ["Ga", 0.3333, 0.1667, 0.4948], ["Ga", 0.5, 0.5, 0.4948], ["Ga", 0.6667, 0.8333, 0.4948], ["Ga", 0.5, 0.0, 0.4948], ["Ga", 0.6667, 0.3333, 0.4948], ["Ga", 0.8333, 0.6667, 0.4948], ["Ga", 0.8333, 0.1667, 0.4948], ["N", 0.1667, 0.6667, 0.4809], ["N", 0.3333, 1.0, 0.4809], ["N", 0.1667, 0.1667, 0.4809], ["N", 0.3333, 0.5, 0.4809], ["N", 0.5, 0.8333, 0.4809], ["N", 0.5, 0.3333, 0.4809], ["N", 0.6667, 0.6667, 0.4809], ["N", 0.8333, 1.0, 0.4809], ["N", 0.6667, 0.1667, 0.4809], ["N", 0.8333, 0.5, 0.4809], ["N", 0.0, 0.8333, 0.4809], ["N", 1.0, 0.3333, 0.4809], ["Ga", 0.1667, 0.6667, 0.4386], ["Ga", 0.3333, 1.0, 0.4386], ["Ga", 0.1667, 0.1667, 0.4386], ["Ga", 0.3333, 0.5, 0.4386], ["Ga", 0.5, 0.8333, 0.4386], ["Ga", 0.5, 0.3333, 0.4386], ["Ga", 0.6667, 0.6667, 0.4386], ["Ga", 0.8333, 1.0, 0.4386], ["Ga", 0.6667, 0.1667, 0.4386], ["Ga", 0.8333, 0.5, 0.4386], ["Ga", 0.0, 0.8333, 0.4386], ["Ga", 1.0, 0.3333, 0.4386], ["N", 0.0, 0.5, 0.4247], ["N", 0.1667, 0.8333, 0.4247], ["N", 0.0, 0.0, 0.4247], ["N", 0.1667, 0.3333, 0.4247], ["N", 0.3333, 0.6667, 0.4247], ["N", 0.3333, 0.1667, 0.4247], ["N", 0.5, 0.5, 0.4247], ["N", 0.6667, 0.8333, 0.4247], ["N", 0.5, 0.0, 0.4247], ["N", 0.6667, 0.3333, 0.4247], ["N", 0.8333, 0.6667, 0.4247], ["N", 0.8333, 0.1667, 0.4247], ["Ga", 0.0, 0.5, 0.3824], ["Ga", 0.1667, 0.8333, 0.3824], ["Ga", 0.0, 0.0, 0.3824], ["Ga", 0.1667, 0.3333, 0.3824], ["Ga", 0.3333, 0.6667, 0.3824], ["Ga", 0.3333, 0.1667, 0.3824], ["Ga", 0.5, 0.5, 0.3824], ["Ga", 0.6667, 0.8333, 0.3824], ["Ga", 0.5, 0.0, 0.3824], ["Ga", 0.6667, 0.3333, 0.3824], ["Ga", 0.8333, 0.6667, 0.3824], ["Ga", 0.8333, 0.1667, 0.3824], ["N", 0.1667, 0.6667, 0.3685], ["N", 0.3333, 1.0, 0.3685], ["N", 0.1667, 0.1667, 0.3685], ["N", 0.3333, 0.5, 0.3685], ["N", 0.5, 0.8333, 0.3685], ["N", 0.5, 0.3333, 0.3685], ["N", 0.6667, 0.6667, 0.3685], ["N", 0.8333, 1.0, 0.3685], ["N", 0.6667, 0.1667, 0.3685], ["N", 0.8333, 0.5, 0.3685], ["N", 0.0, 0.8333, 0.3685], ["N", 1.0, 0.3333, 0.3685], ["H", 0.3333, 1.0, 0.3465], ["H", 0.1667, 0.1667, 0.3465], ["H", 0.3333, 0.5, 0.3465], ["H", 0.5, 0.8333, 0.3465], ["H", 0.6667, 0.6667, 0.3465], ["H", 0.6667, 0.1667, 0.3465], ["H", 0.8333, 0.5, 0.3465], ["H", 0.0, 0.8333, 0.3465], ["H", 1.0, 0.3333, 0.3465], ["Ga", 0.0036, 0.4974, 0.9995], ["Ga", 0.1565, 0.8258, 0.0032], ["Ga", 0.9966, 0.9982, 0.0004], ["Ga", 0.1659, 0.3318, 0.9971], ["Ga", 0.3336, 0.6797, 0.9979], ["Ga", 0.3291, 0.1582, 0.9974], ["Ga", 0.4943, 0.4957, 0.0076], ["Ga", 0.6596, 0.8244, 0.9997], ["Ga", 0.5072, 0.0047, 0.0006], ["Ga", 0.6722, 0.3375, 0.9974], ["Ga", 0.8296, 0.6626, 0.0007], ["Ga", 0.8315, 0.1687, 0.9989], ["N", 0.165, 0.664, 0.0151], ["N", 0.3315, 0.9946, 0.0135], ["N", 0.1659, 0.1656, 0.0127], ["N", 0.3306, 0.5048, 0.0123], ["N", 0.5015, 0.8353, 0.0142], ["N", 0.4977, 0.3284, 0.0122], ["N", 0.6633, 0.6612, 0.015], ["N", 0.828, 0.9962, 0.0127], ["N", 0.6685, 0.1729, 0.0143], ["N", 0.8362, 0.5004, 0.0137], ["N", 0.9923, 0.8318, 0.0152], ["N", 0.0014, 0.3295, 0.0135], ["Ga", 0.1664, 0.6657, 0.0565], ["Ga", 0.3336, 0.9995, 0.0559], ["Ga", 0.1668, 0.1669, 0.0553], ["Ga", 0.3303, 0.5007, 0.0561], ["Ga", 0.4999, 0.8335, 0.0561], ["Ga", 0.5002, 0.3302, 0.0561], ["Ga", 0.6682, 0.6679, 0.0573], ["Ga", 0.8327, 0.0001, 0.0555], ["Ga", 0.6675, 0.1678, 0.056], ["Ga", 0.8341, 0.4996, 0.0557], ["Ga", 0.999, 0.8335, 0.0569], ["Ga", 0.0001, 0.3325, 0.0555], ["N", 0.0, 0.5, 0.0701], ["N", 0.1667, 0.8333, 0.0701], ["N", 0.0, 0.0, 0.0701], ["N", 0.1667, 0.3333, 0.0701], ["N", 0.3333, 0.6667, 0.0701], ["N", 0.3333, 0.1667, 0.0701], ["N", 0.5, 0.5, 0.0701], ["N", 0.6667, 0.8333, 0.0701], ["N", 0.5, 0.0, 0.0701], ["N", 0.6667, 0.3333, 0.0701], ["N", 0.8333, 0.6667, 0.0701], ["N", 0.8333, 0.1667, 0.0701], ["Ga", 0.0, 0.5, 0.1124], ["Ga", 0.1667, 0.8333, 0.1124], ["Ga", 0.0, 0.0, 0.1124], ["Ga", 0.1667, 0.3333, 0.1124], ["Ga", 0.3333, 0.6667, 0.1124], ["Ga", 0.3333, 0.1667, 0.1124], ["Ga", 0.5, 0.5, 0.1124], ["Ga", 0.6667, 0.8333, 0.1124], ["Ga", 0.5, 0.0, 0.1124], ["Ga", 0.6667, 0.3333, 0.1124], ["Ga", 0.8333, 0.6667, 0.1124], ["Ga", 0.8333, 0.1667, 0.1124], ["N", 0.1667, 0.6667, 0.1263], ["N", 0.3333, 1.0, 0.1263], ["N", 0.1667, 0.1667, 0.1263], ["N", 0.3333, 0.5, 0.1263], ["N", 0.5, 0.8333, 0.1263], ["N", 0.5, 0.3333, 0.1263], ["N", 0.6667, 0.6667, 0.1263], ["N", 0.8333, 1.0, 0.1263], ["N", 0.6667, 0.1667, 0.1263], ["N", 0.8333, 0.5, 0.1263], ["N", 0.0, 0.8333, 0.1263], ["N", 1.0, 0.3333, 0.1263], ["Ga", 0.1667, 0.6667, 0.1686], ["Ga", 0.3333, 1.0, 0.1686], ["Ga", 0.1667, 0.1667, 0.1686], ["Ga", 0.3333, 0.5, 0.1686], ["Ga", 0.5, 0.8333, 0.1686], ["Ga", 0.5, 0.3333, 0.1686], ["Ga", 0.6667, 0.6667, 0.1686], ["Ga", 0.8333, 1.0, 0.1686], ["Ga", 0.6667, 0.1667, 0.1686], ["Ga", 0.8333, 0.5, 0.1686], ["Ga", 0.0, 0.8333, 0.1686], ["Ga", 1.0, 0.3333, 0.1686], ["N", 0.0, 0.5, 0.1825], ["N", 0.1667, 0.8333, 0.1825], ["N", 0.0, 0.0, 0.1825], ["N", 0.1667, 0.3333, 0.1825], ["N", 0.3333, 0.6667, 0.1825], ["N", 0.3333, 0.1667, 0.1825], ["N", 0.5, 0.5, 0.1825], ["N", 0.6667, 0.8333, 0.1825], ["N", 0.5, 0.0, 0.1825], ["N", 0.6667, 0.3333, 0.1825], ["N", 0.8333, 0.6667, 0.1825], ["N", 0.8333, 0.1667, 0.1825], ["Ga", 0.0, 0.5, 0.2248], ["Ga", 0.1667, 0.8333, 0.2248], ["Ga", 0.0, 0.0, 0.2248], ["Ga", 0.1667, 0.3333, 0.2248], ["Ga", 0.3333, 0.6667, 0.2248], ["Ga", 0.3333, 0.1667, 0.2248], ["Ga", 0.5, 0.5, 0.2248], ["Ga", 0.6667, 0.8333, 0.2248], ["Ga", 0.5, 0.0, 0.2248], ["Ga", 0.6667, 0.3333, 0.2248], ["Ga", 0.8333, 0.6667, 0.2248], ["Ga", 0.8333, 0.1667, 0.2248], ["N", 0.1667, 0.6667, 0.2387], ["N", 0.3333, 1.0, 0.2387], ["N", 0.1667, 0.1667, 0.2387], ["N", 0.3333, 0.5, 0.2387], ["N", 0.5, 0.8333, 0.2387], ["N", 0.5, 0.3333, 0.2387], ["N", 0.6667, 0.6667, 0.2387], ["N", 0.8333, 1.0, 0.2387], ["N", 0.6667, 0.1667, 0.2387], ["N", 0.8333, 0.5, 0.2387], ["N", 0.0, 0.8333, 0.2387], ["N", 1.0, 0.3333, 0.2387], ["H", 0.3333, 1.0, 0.2608], ["H", 0.1667, 0.1667, 0.2608], ["H", 0.3333, 0.5, 0.2608], ["H", 0.5, 0.8333, 0.2608], ["H", 0.6667, 0.6667, 0.2608], ["H", 0.6667, 0.1667, 0.2608], ["H", 0.8333, 0.5, 0.2608], ["H", 0.0, 0.8333, 0.2608], ["H", 1.0, 0.3333, 0.2608], ["O", 0.1171, 0.3937, 0.89], ["Al", 0.8879, 0.3394, 0.661], ["O", 0.2594, 0.7174, 0.7677], ["Al", 0.7836, 0.9682, 0.8733], ["O", 0.8585, 0.4065, 0.7584], ["O", 0.183, 0.1747, 0.7315], ["O", 0.516, 0.0962, 0.8486], ["O", 0.8112, 0.5456, 0.7101], ["O", 0.6109, 0.2589, 0.7302], ["O", 0.1925, 0.3405, 0.9576], ["O", 0.2195, 0.349, 0.6779], ["O", 0.106, 0.6297, 0.9074], ["O", 0.9041, 0.9296, 0.8537], ["O", 0.1758, 0.9705, 0.9119], ["Y", 0.0825, 0.1196, 0.8411], ["O", 0.1162, 0.8071, 0.9638], ["O", 0.8429, 0.3938, 0.8452], ["Y", 0.1461, 0.9993, 0.6794], ["O", 0.3367, 0.674, 0.6456], ["Al", 0.8856, 0.0434, 0.7772], ["O", 0.2286, 0.028, 0.8309], ["O", 0.7439, 0.5778, 0.8319], ["O", 0.3406, 0.0146, 0.7697], ["O", 0.6941, 0.0346, 0.8988], ["O", 0.9664, 0.1178, 0.9117], ["Y", 0.2783, 0.5946, 0.8078], ["Y", 0.856, 0.5044, 0.8029], ["O", 0.7763, 0.0834, 0.798], ["O", 0.8965, 0.0344, 0.6941], ["Y", 0.699, 0.9162, 0.7221], ["O", 0.704, 0.88, 0.6453], ["O", 0.8763, 0.1307, 0.746], ["Al", 0.7325, 0.4322, 0.7394], ["Y", 0.0721, 0.5608, 0.7468], ["O", 0.7043, 0.5315, 0.7655], ["O", 0.9052, 0.1626, 0.86], ["Y", 0.3206, 0.4312, 0.8694], ["O", 0.3026, 0.6198, 0.8554], ["O", 0.7305, 0.8131, 0.898], ["Y", 0.0415, 0.241, 0.713], ["O", 0.3898, 0.8342, 0.8171], ["O", 0.4834, 0.3496, 0.6944], ["O", 0.9682, 0.3809, 0.6948], ["O", 0.0774, 0.5824, 0.8138], ["Y", 0.7336, 0.1651, 0.8367], ["O", 0.4898, 0.0279, 0.6437], ["Y", 0.0613, 0.5334, 0.8632], ["Y", 0.2026, 0.2908, 0.7755], ["Al", 0.1257, 0.7952, 0.8958], ["O", 0.3295, 0.1847, 0.6487], ["O", 0.0164, 0.4993, 0.645], ["Al", 0.865, 0.024, 0.6579], ["O", 0.3264, 0.7178, 0.9594], ["O", 0.0118, 0.8273, 0.7051], ["O", 0.6188, 0.0345, 0.696], ["O", 0.9567, 0.7476, 0.9125], ["O", 0.8274, 0.6721, 0.9603], ["O", 0.8517, 0.339, 0.9036], ["Y", 0.9969, 0.6597, 0.6775], ["O", 0.8114, 0.1572, 0.9598], ["Y", 0.2495, 0.5621, 0.6848], ["O", 0.9832, 0.9762, 0.9588], ["Y", 0.3185, 0.9232, 0.9431], ["Y", 0.7106, 0.1758, 0.7609], ["O", 0.7825, 0.8691, 0.7665], ["Y", 0.3791, 0.1858, 0.7376], ["Y", 0.3636, 0.866, 0.7327], ["O", 0.9989, 0.7082, 0.7728], ["O", 0.4393, 0.7463, 0.7033], ["O", 0.4832, 0.4934, 0.6474], ["O", 0.0607, 0.7429, 0.8598], ["O", 0.0087, 0.0184, 0.6439], ["Y", 0.5139, 0.8668, 0.6637], ["Y", 0.7859, 0.9781, 0.9377], ["O", 0.4699, 0.3448, 0.8417], ["Y", 0.6504, 0.3743, 0.868], ["Al", 0.9836, 0.8241, 0.947], ["Y", 0.4493, 0.8516, 0.8631], ["O", 0.4882, 0.6358, 0.7961], ["O", 0.1422, 0.8393, 0.6489], ["Y", 0.5914, 0.8589, 0.7974], ["O", 0.5668, 0.9442, 0.7556], ["O", 0.1642, 0.6762, 0.7073], ["Y", 0.8875, 0.5256, 0.9325], ["O", 0.699, 0.7286, 0.711], ["O", 0.3419, 0.0288, 0.7033], ["Y", 0.4314, 0.1558, 0.8094], ["O", 0.406, 0.3047, 0.7786], ["O", 0.0436, 0.0967, 0.7932], ["O", 0.4099, 0.5372, 0.9103], ["O", 0.2175, 0.3693, 0.821], ["Y", 0.2108, 0.529, 0.9335], ["O", 0.5211, 0.0243, 0.961], ["O", 0.5217, 0.2229, 0.9014], ["Y", 0.6585, 0.1874, 0.9303], ["Y", 0.5445, 0.174, 0.6807], ["Y", 0.659, 0.5723, 0.6813], ["Y", 0.1682, 0.1606, 0.93], ["Y", 0.56, 0.4954, 0.8027], ["O", 0.723, 0.3267, 0.65], ["Y", 0.8641, 0.7453, 0.7422], ["O", 0.6427, 0.7839, 0.9607], ["O", 0.8218, 0.6449, 0.6483], ["O", 0.1569, 0.4202, 0.7472], ["Y", 0.3395, 0.0906, 0.8768], ["Y", 0.8507, 0.7279, 0.8689], ["O", 0.7117, 0.5382, 0.898], ["Al", 0.9451, 0.2478, 0.8947], ["O", 0.0236, 0.4924, 0.9605], ["O", 0.2268, 0.2096, 0.8807], ["O", 0.6533, 0.9181, 0.8446], ["O", 0.6607, 0.2628, 0.7996], ["Al", 0.3664, 0.3401, 0.6674], ["O", 0.3114, 0.123, 0.9588], ["O", 0.3225, 0.8832, 0.8942], ["Y", 0.1847, 0.8275, 0.8009], ["O", 0.8695, 0.1816, 0.6448], ["O", 0.6985, 0.3656, 0.9581], ["Y", 0.6194, 0.6316, 0.9266]]}, "structure_after_r2scan": {"lattice_angstrom": [[9.567, 5.524, 0.0], [-9.567, 5.524, 0.0], [0.0, 0.0, 46.208]], "sites_fractional": [["Ga", 0.0072, 0.5089, 0.6064], ["Ga", 0.1659, 0.8376, 0.6102], ["Ga", 0.0053, 0.001, 0.6054], ["Ga", 0.1681, 0.3348, 0.6003], ["Ga", 0.3331, 0.6695, 0.6062], ["Ga", 0.3375, 0.1695, 0.6092], ["Ga", 0.5021, 0.5016, 0.6083], ["Ga", 0.674, 0.8395, 0.606], ["Ga", 0.4992, 0.0085, 0.6054], ["Ga", 0.6794, 0.3366, 0.6105], ["Ga", 0.8339, 0.6673, 0.6094], ["Ga", 0.8369, 0.1689, 0.605], ["N", 0.1703, 0.6749, 0.5931], ["N", 0.3287, 0.0027, 0.5933], ["N", 0.1729, 0.1705, 0.5927], ["N", 0.336, 0.5024, 0.5929], ["N", 0.5039, 0.8386, 0.5937], ["N", 0.5086, 0.3354, 0.5956], ["N", 0.6671, 0.6684, 0.5942], ["N", 0.8394, 0.0048, 0.5918], ["N", 0.6719, 0.1714, 0.5929], ["N", 0.8367, 0.5026, 0.5938], ["N", 0.9988, 0.8318, 0.5934], ["N", 0.0032, 0.3383, 0.5922], ["Ga", 0.1669, 0.6688, 0.5512], ["Ga", 0.3312, 0.9996, 0.5514], ["Ga", 0.1679, 0.1657, 0.5502], ["Ga", 0.3355, 0.5019, 0.5503], ["Ga", 0.5009, 0.8345, 0.5513], ["Ga", 0.5018, 0.3331, 0.5524], ["Ga", 0.6675, 0.6668, 0.5516], ["Ga", 0.834, 0.0003, 0.5503], ["Ga", 0.667, 0.1681, 0.5509], ["Ga", 0.8327, 0.5001, 0.5517], ["Ga", 0.9997, 0.8317, 0.5515], ["Ga", 0.9992, 0.3343, 0.5499], ["N", 0.0, 0.5, 0.5371], ["N", 0.1667, 0.8333, 0.5371], ["N", 0.0, 0.0, 0.5371], ["N", 0.1667, 0.3333, 0.5371], ["N", 0.3333, 0.6667, 0.5371], ["N", 0.3333, 0.1667, 0.5371], ["N", 0.5, 0.5, 0.5371], ["N", 0.6667, 0.8333, 0.5371], ["N", 0.5, 0.0, 0.5371], ["N", 0.6667, 0.3333, 0.5371], ["N", 0.8333, 0.6667, 0.5371], ["N", 0.8333, 0.1667, 0.5371], ["Ga", 0.0, 0.5, 0.4948], ["Ga", 0.1667, 0.8333, 0.4948], ["Ga", 0.0, 0.0, 0.4948], ["Ga", 0.1667, 0.3333, 0.4948], ["Ga", 0.3333, 0.6667, 0.4948], ["Ga", 0.3333, 0.1667, 0.4948], ["Ga", 0.5, 0.5, 0.4948], ["Ga", 0.6667, 0.8333, 0.4948], ["Ga", 0.5, 0.0, 0.4948], ["Ga", 0.6667, 0.3333, 0.4948], ["Ga", 0.8333, 0.6667, 0.4948], ["Ga", 0.8333, 0.1667, 0.4948], ["N", 0.1667, 0.6667, 0.4809], ["N", 0.3333, 1.0, 0.4809], ["N", 0.1667, 0.1667, 0.4809], ["N", 0.3333, 0.5, 0.4809], ["N", 0.5, 0.8333, 0.4809], ["N", 0.5, 0.3333, 0.4809], ["N", 0.6667, 0.6667, 0.4809], ["N", 0.8333, 1.0, 0.4809], ["N", 0.6667, 0.1667, 0.4809], ["N", 0.8333, 0.5, 0.4809], ["N", 0.0, 0.8333, 0.4809], ["N", 1.0, 0.3333, 0.4809], ["Ga", 0.1667, 0.6667, 0.4386], ["Ga", 0.3333, 1.0, 0.4386], ["Ga", 0.1667, 0.1667, 0.4386], ["Ga", 0.3333, 0.5, 0.4386], ["Ga", 0.5, 0.8333, 0.4386], ["Ga", 0.5, 0.3333, 0.4386], ["Ga", 0.6667, 0.6667, 0.4386], ["Ga", 0.8333, 1.0, 0.4386], ["Ga", 0.6667, 0.1667, 0.4386], ["Ga", 0.8333, 0.5, 0.4386], ["Ga", 0.0, 0.8333, 0.4386], ["Ga", 1.0, 0.3333, 0.4386], ["N", 0.0, 0.5, 0.4247], ["N", 0.1667, 0.8333, 0.4247], ["N", 0.0, 0.0, 0.4247], ["N", 0.1667, 0.3333, 0.4247], ["N", 0.3333, 0.6667, 0.4247], ["N", 0.3333, 0.1667, 0.4247], ["N", 0.5, 0.5, 0.4247], ["N", 0.6667, 0.8333, 0.4247], ["N", 0.5, 0.0, 0.4247], ["N", 0.6667, 0.3333, 0.4247], ["N", 0.8333, 0.6667, 0.4247], ["N", 0.8333, 0.1667, 0.4247], ["Ga", 0.0, 0.5, 0.3824], ["Ga", 0.1667, 0.8333, 0.3824], ["Ga", 0.0, 0.0, 0.3824], ["Ga", 0.1667, 0.3333, 0.3824], ["Ga", 0.3333, 0.6667, 0.3824], ["Ga", 0.3333, 0.1667, 0.3824], ["Ga", 0.5, 0.5, 0.3824], ["Ga", 0.6667, 0.8333, 0.3824], ["Ga", 0.5, 0.0, 0.3824], ["Ga", 0.6667, 0.3333, 0.3824], ["Ga", 0.8333, 0.6667, 0.3824], ["Ga", 0.8333, 0.1667, 0.3824], ["N", 0.1667, 0.6667, 0.3685], ["N", 0.3333, 1.0, 0.3685], ["N", 0.1667, 0.1667, 0.3685], ["N", 0.3333, 0.5, 0.3685], ["N", 0.5, 0.8333, 0.3685], ["N", 0.5, 0.3333, 0.3685], ["N", 0.6667, 0.6667, 0.3685], ["N", 0.8333, 1.0, 0.3685], ["N", 0.6667, 0.1667, 0.3685], ["N", 0.8333, 0.5, 0.3685], ["N", 0.0, 0.8333, 0.3685], ["N", 1.0, 0.3333, 0.3685], ["H", 0.3333, 1.0, 0.3465], ["H", 0.1667, 0.1667, 0.3465], ["H", 0.3333, 0.5, 0.3465], ["H", 0.5, 0.8333, 0.3465], ["H", 0.6667, 0.6667, 0.3465], ["H", 0.6667, 0.1667, 0.3465], ["H", 0.8333, 0.5, 0.3465], ["H", 0.0, 0.8333, 0.3465], ["H", 1.0, 0.3333, 0.3465], ["Ga", 0.0025, 0.496, 0.9996], ["Ga", 0.156, 0.8246, 0.0032], ["Ga", 0.996, 0.9965, 0.0004], ["Ga", 0.1645, 0.33, 0.9974], ["Ga", 0.3326, 0.6775, 0.9978], ["Ga", 0.328, 0.1566, 0.9975], ["Ga", 0.4942, 0.4952, 0.0075], ["Ga", 0.6588, 0.8226, 0.9997], ["Ga", 0.5059, 0.0031, 0.0006], ["Ga", 0.6713, 0.3358, 0.9976], ["Ga", 0.8294, 0.6616, 0.0008], ["Ga", 0.8301, 0.1664, 0.9991], ["N", 0.1645, 0.663, 0.0151], ["N", 0.3307, 0.9932, 0.0137], ["N", 0.165, 0.164, 0.0129], ["N", 0.3298, 0.5032, 0.0125], ["N", 0.5007, 0.8337, 0.0142], ["N", 0.497, 0.3276, 0.0123], ["N", 0.6635, 0.6603, 0.0152], ["N", 0.8276, 0.9945, 0.0129], ["N", 0.6675, 0.1712, 0.0144], ["N", 0.8354, 0.4991, 0.0139], ["N", 0.9922, 0.8308, 0.0154], ["N", 0.0, 0.328, 0.0137], ["Ga", 0.1663, 0.6656, 0.0564], ["Ga", 0.3335, 0.9993, 0.0558], ["Ga", 0.1665, 0.1666, 0.0552], ["Ga", 0.3301, 0.5007, 0.056], ["Ga", 0.4997, 0.8334, 0.0559], ["Ga", 0.5, 0.33, 0.0559], ["Ga", 0.6682, 0.6678, 0.0572], ["Ga", 0.8326, 0.9998, 0.0554], ["Ga", 0.6673, 0.1676, 0.056], ["Ga", 0.834, 0.4996, 0.0557], ["Ga", 0.9989, 0.8334, 0.0568], ["Ga", 0.9998, 0.3323, 0.0555], ["N", 0.0, 0.5, 0.0701], ["N", 0.1667, 0.8333, 0.0701], ["N", 0.0, 0.0, 0.0701], ["N", 0.1667, 0.3333, 0.0701], ["N", 0.3333, 0.6667, 0.0701], ["N", 0.3333, 0.1667, 0.0701], ["N", 0.5, 0.5, 0.0701], ["N", 0.6667, 0.8333, 0.0701], ["N", 0.5, 0.0, 0.0701], ["N", 0.6667, 0.3333, 0.0701], ["N", 0.8333, 0.6667, 0.0701], ["N", 0.8333, 0.1667, 0.0701], ["Ga", 0.0, 0.5, 0.1124], ["Ga", 0.1667, 0.8333, 0.1124], ["Ga", 0.0, 0.0, 0.1124], ["Ga", 0.1667, 0.3333, 0.1124], ["Ga", 0.3333, 0.6667, 0.1124], ["Ga", 0.3333, 0.1667, 0.1124], ["Ga", 0.5, 0.5, 0.1124], ["Ga", 0.6667, 0.8333, 0.1124], ["Ga", 0.5, 0.0, 0.1124], ["Ga", 0.6667, 0.3333, 0.1124], ["Ga", 0.8333, 0.6667, 0.1124], ["Ga", 0.8333, 0.1667, 0.1124], ["N", 0.1667, 0.6667, 0.1263], ["N", 0.3333, 1.0, 0.1263], ["N", 0.1667, 0.1667, 0.1263], ["N", 0.3333, 0.5, 0.1263], ["N", 0.5, 0.8333, 0.1263], ["N", 0.5, 0.3333, 0.1263], ["N", 0.6667, 0.6667, 0.1263], ["N", 0.8333, 1.0, 0.1263], ["N", 0.6667, 0.1667, 0.1263], ["N", 0.8333, 0.5, 0.1263], ["N", 0.0, 0.8333, 0.1263], ["N", 1.0, 0.3333, 0.1263], ["Ga", 0.1667, 0.6667, 0.1686], ["Ga", 0.3333, 1.0, 0.1686], ["Ga", 0.1667, 0.1667, 0.1686], ["Ga", 0.3333, 0.5, 0.1686], ["Ga", 0.5, 0.8333, 0.1686], ["Ga", 0.5, 0.3333, 0.1686], ["Ga", 0.6667, 0.6667, 0.1686], ["Ga", 0.8333, 1.0, 0.1686], ["Ga", 0.6667, 0.1667, 0.1686], ["Ga", 0.8333, 0.5, 0.1686], ["Ga", 0.0, 0.8333, 0.1686], ["Ga", 1.0, 0.3333, 0.1686], ["N", 0.0, 0.5, 0.1825], ["N", 0.1667, 0.8333, 0.1825], ["N", 0.0, 0.0, 0.1825], ["N", 0.1667, 0.3333, 0.1825], ["N", 0.3333, 0.6667, 0.1825], ["N", 0.3333, 0.1667, 0.1825], ["N", 0.5, 0.5, 0.1825], ["N", 0.6667, 0.8333, 0.1825], ["N", 0.5, 0.0, 0.1825], ["N", 0.6667, 0.3333, 0.1825], ["N", 0.8333, 0.6667, 0.1825], ["N", 0.8333, 0.1667, 0.1825], ["Ga", 0.0, 0.5, 0.2248], ["Ga", 0.1667, 0.8333, 0.2248], ["Ga", 0.0, 0.0, 0.2248], ["Ga", 0.1667, 0.3333, 0.2248], ["Ga", 0.3333, 0.6667, 0.2248], ["Ga", 0.3333, 0.1667, 0.2248], ["Ga", 0.5, 0.5, 0.2248], ["Ga", 0.6667, 0.8333, 0.2248], ["Ga", 0.5, 0.0, 0.2248], ["Ga", 0.6667, 0.3333, 0.2248], ["Ga", 0.8333, 0.6667, 0.2248], ["Ga", 0.8333, 0.1667, 0.2248], ["N", 0.1667, 0.6667, 0.2387], ["N", 0.3333, 1.0, 0.2387], ["N", 0.1667, 0.1667, 0.2387], ["N", 0.3333, 0.5, 0.2387], ["N", 0.5, 0.8333, 0.2387], ["N", 0.5, 0.3333, 0.2387], ["N", 0.6667, 0.6667, 0.2387], ["N", 0.8333, 1.0, 0.2387], ["N", 0.6667, 0.1667, 0.2387], ["N", 0.8333, 0.5, 0.2387], ["N", 0.0, 0.8333, 0.2387], ["N", 1.0, 0.3333, 0.2387], ["H", 0.3333, 1.0, 0.2608], ["H", 0.1667, 0.1667, 0.2608], ["H", 0.3333, 0.5, 0.2608], ["H", 0.5, 0.8333, 0.2608], ["H", 0.6667, 0.6667, 0.2608], ["H", 0.6667, 0.1667, 0.2608], ["H", 0.8333, 0.5, 0.2608], ["H", 0.0, 0.8333, 0.2608], ["H", 1.0, 0.3333, 0.2608], ["O", 0.1126, 0.3881, 0.8898], ["Al", 0.8851, 0.338, 0.6617], ["O", 0.2489, 0.7066, 0.7671], ["Al", 0.7746, 0.96, 0.8733], ["O", 0.8502, 0.3971, 0.7587], ["O", 0.1772, 0.1681, 0.731], ["O", 0.5068, 0.085, 0.8486], ["O", 0.8081, 0.541, 0.7106], ["O", 0.6043, 0.253, 0.7304], ["O", 0.1893, 0.3371, 0.9581], ["O", 0.2148, 0.3459, 0.6781], ["O", 0.1011, 0.6253, 0.9077], ["O", 0.8958, 0.9221, 0.8539], ["O", 0.1706, 0.965, 0.9124], ["Y", 0.0754, 0.1109, 0.8413], ["O", 0.1165, 0.8069, 0.964], ["O", 0.8356, 0.3854, 0.8458], ["Y", 0.1416, 0.9984, 0.6805], ["O", 0.3346, 0.6724, 0.6452], ["Al", 0.8768, 0.0343, 0.7775], ["O", 0.2212, 0.0188, 0.8311], ["O", 0.7353, 0.5677, 0.8323], ["O", 0.3325, 0.0064, 0.7693], ["O", 0.6927, 0.0307, 0.8994], ["O", 0.965, 0.1157, 0.9123], ["Y", 0.2675, 0.5835, 0.807], ["Y", 0.849, 0.4952, 0.8031], ["O", 0.7669, 0.0736, 0.7981], ["O", 0.8925, 0.0298, 0.6945], ["Y", 0.6935, 0.9098, 0.7222], ["O", 0.7013, 0.88, 0.6456], ["O", 0.8698, 0.123, 0.7464], ["Al", 0.727, 0.4253, 0.7395], ["Y", 0.0615, 0.5511, 0.7457], ["O", 0.697, 0.5233, 0.7656], ["O", 0.8982, 0.1546, 0.8602], ["Y", 0.3143, 0.4248, 0.8689], ["O", 0.293, 0.6114, 0.855], ["O", 0.7255, 0.8072, 0.8981], ["Y", 0.0358, 0.2361, 0.7137], ["O", 0.3803, 0.8247, 0.816], ["O", 0.4771, 0.3453, 0.6949], ["O", 0.9632, 0.3767, 0.6957], ["O", 0.07, 0.5768, 0.8144], ["Y", 0.7255, 0.1567, 0.8369], ["O", 0.4875, 0.0262, 0.644], ["Y", 0.0548, 0.5274, 0.8633], ["Y", 0.1927, 0.2795, 0.776], ["Al", 0.12, 0.79, 0.8958], ["O", 0.3262, 0.1825, 0.649], ["O", 0.0154, 0.4978, 0.6458], ["Al", 0.8624, 0.0231, 0.6583], ["O", 0.3234, 0.712, 0.9593], ["O", 0.0067, 0.8245, 0.7056], ["O", 0.6167, 0.0317, 0.6961], ["O", 0.9517, 0.7433, 0.9126], ["O", 0.8283, 0.6699, 0.9608], ["O", 0.8501, 0.3344, 0.9044], ["Y", 0.9928, 0.6603, 0.6776], ["O", 0.8076, 0.1504, 0.9604], ["Y", 0.2424, 0.5584, 0.6839], ["O", 0.982, 0.9734, 0.9591], ["Y", 0.3167, 0.9191, 0.9426], ["Y", 0.7017, 0.1667, 0.7613], ["O", 0.7745, 0.8599, 0.7668], ["Y", 0.3739, 0.1804, 0.7377], ["Y", 0.3546, 0.8581, 0.7327], ["O", 0.9905, 0.6971, 0.7725], ["O", 0.4324, 0.7405, 0.7031], ["O", 0.4793, 0.4901, 0.6478], ["O", 0.0531, 0.7361, 0.86], ["O", 0.0061, 0.0176, 0.6444], ["Y", 0.5093, 0.8637, 0.6641], ["Y", 0.7842, 0.9734, 0.9376], ["O", 0.4618, 0.3339, 0.8418], ["Y", 0.6438, 0.369, 0.8679], ["Al", 0.9833, 0.822, 0.9468], ["Y", 0.4367, 0.8427, 0.8618], ["O", 0.48, 0.6261, 0.7979], ["O", 0.1398, 0.8387, 0.6493], ["Y", 0.5827, 0.8488, 0.7972], ["O", 0.5585, 0.9348, 0.7555], ["O", 0.1582, 0.6713, 0.7069], ["Y", 0.883, 0.5215, 0.9324], ["O", 0.6922, 0.7209, 0.7115], ["O", 0.3372, 0.024, 0.7034], ["Y", 0.4228, 0.1453, 0.8094], ["O", 0.3962, 0.2946, 0.779], ["O", 0.0338, 0.0865, 0.7937], ["O", 0.4035, 0.5287, 0.9104], ["O", 0.2083, 0.3591, 0.8211], ["Y", 0.2045, 0.5229, 0.9332], ["O", 0.5175, 0.0206, 0.9612], ["O", 0.5177, 0.2151, 0.9013], ["Y", 0.6565, 0.1827, 0.9303], ["Y", 0.5401, 0.1702, 0.6812], ["Y", 0.6545, 0.5666, 0.6818], ["Y", 0.1674, 0.1587, 0.9298], ["Y", 0.5518, 0.4854, 0.8027], ["O", 0.721, 0.3264, 0.6506], ["Y", 0.857, 0.7375, 0.7428], ["O", 0.6411, 0.7787, 0.961], ["O", 0.8175, 0.6436, 0.6485], ["O", 0.1457, 0.4101, 0.7488], ["Y", 0.3339, 0.0846, 0.8766], ["Y", 0.8446, 0.7209, 0.8688], ["O", 0.7074, 0.532, 0.8984], ["Al", 0.941, 0.242, 0.8945], ["O", 0.0203, 0.4902, 0.9609], ["O", 0.2214, 0.2037, 0.8808], ["O", 0.6432, 0.9088, 0.845], ["O", 0.6526, 0.2542, 0.8001], ["Al", 0.3617, 0.3372, 0.6677], ["O", 0.3088, 0.1204, 0.9591], ["O", 0.3165, 0.8772, 0.894], ["Y", 0.1762, 0.8183, 0.8004], ["O", 0.868, 0.1811, 0.6453], ["O", 0.6962, 0.3609, 0.9585], ["Y", 0.6136, 0.6264, 0.9263]]}, "definitions": "The barrier for holes is the channel's valence edge less the insulator's, and that for electrons is the insulator's conduction edge less the channel's. By our own rule, the glass's valence edge passes over one filled level for every 20 anions, which in oxides usually puts it 0.2 to 0.7 eV under the highest, and with nitrogen can put it further. Its conduction edge passes over up to as many empty levels that are spread over fewer than ten atoms.", "run_times": ["r²SCAN and HSE06 on the channel's crystal (4 atoms): 11 s on 16 vCPUs (Intel Xeon).", "melt, quench and vibrations of the glass with PET-MAD, 6 runs (100 atoms): 1,628 to 1,835 s each on 4 vCPUs (AMD EPYC, Intel Xeon).", "r²SCAN relaxation of the glass in the DFT code, 6 runs (100 atoms): 88 to 340 s each on 16 vCPUs (AMD EPYC, Intel Xeon).", "levels of the glass in the DFT code, once with HSE06 and twice with dielectric-dependent PBE0, 6 runs (100 atoms): 212 to 380 s each on 16 vCPUs (AMD EPYC, Intel Xeon).", "melt and quench of the insulator on the channel with PET-MAD, 10 runs (287 atoms): 1,288 to 1,955 s each on 16 vCPUs (AMD EPYC).", "r²SCAN relaxation of the stack in the DFT code, 10 runs (377 atoms): 424 to 1,446 s each on 16 vCPUs (AMD EPYC, Intel Xeon)."]}